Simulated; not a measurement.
{"formula": "K3Pm2TbS6", "space_group": "C2/m", "property": "electric field gradients and quadrupole couplings", "method": {"name": "r²SCAN+rVV10", "program": "our DFT code", "known_error": "In our tests on 74 crystals, 83 quadrupole couplings of various elements lay typically 10% from the measured ones, and within 25% four times in five, though small ones can be far off."}, "notes": ["The gradients are for atoms at rest. Vzz is the tensor's principal value of largest size. A coupling is the size of eQVzz/h, for the isotope's tabulated quadrupole moment Q (Stone, IAEA, INDC(NDS)-0833, 2021). A site's number counts its element's sites in the structure's order.", "Any hyperfine field from the 4f moments of Pm and Tb is left out.", "The remaining notes are on the crystal's structure and ground state.", "Pm and Tb are calculated as trivalent, with their 4f electrons held in the core, so those moments and levels are left out. Their PAW files are pslibrary's, regenerated with an added f projector that was set by agreement with VASP.", "The gap in r²SCAN+rVV10 is usually too narrow, but the 4f levels that are left out, above all Pr's and Tb's, can really lie inside a wide gap, and make the real one narrower still."], "structure": {"cell": {"a": 7.111, "b": 12.316, "c": 7.655, "beta": 108.05}, "sites": [["K", "2a", 0, 0, 0], ["K", "4g", 0, 0.3326, 0], ["Pm", "4h", 0, 0.1666, 0.5], ["Tb", "2d", 0, 0.5, 0.5], ["S", "4i", 0.2419, 0, 0.7081], ["S", "8j", 0.2331, 0.3362, 0.708]], "relaxed_in": "r²SCAN+rVV10", "starting_structure": "a calculated one from the Alexandria database"}, "values": {"sites": {"K1": {"Vzz_1e21_V_per_m2": -1.59, "asymmetry": 0.08, "Vzz_axis": "at 44° to its shortest bond (to S)", "isotope": "39K", "quadrupole_coupling_size_MHz": 2.32, "highest_NQR_line_MHz": 1.16}, "K2": {"Vzz_1e21_V_per_m2": -1.56, "asymmetry": 0.02, "Vzz_axis": "at 44° to its shortest bond (to S)", "isotope": "39K", "quadrupole_coupling_size_MHz": 2.28, "highest_NQR_line_MHz": 1.14}, "Pm": {"Vzz_1e21_V_per_m2": null}, "Tb": {"Vzz_1e21_V_per_m2": null}, "S1": {"Vzz_1e21_V_per_m2": 0.31, "asymmetry": 0.13, "isotope": "33S", "quadrupole_coupling_size_MHz": 0.52, "highest_NQR_line_MHz": 0.261}, "S2": {"Vzz_1e21_V_per_m2": 0.3, "asymmetry": 0.18, "isotope": "33S", "quadrupole_coupling_size_MHz": 0.507, "highest_NQR_line_MHz": 0.255}}}, "ground_state": {"method": "r²SCAN+rVV10", "program": "our DFT code", "energy_above_hull_meV_per_atom": 2, "magnetic_order_without_4f_moments": "none"}, "notes_on_the_results": {"notes": ["In 10²¹ V/m², Vzz comes out as +4.45 (asymmetry 0.00) at Pm and +3.13 (asymmetry 0.00) at Tb. That isn't given as a value, since the 4f electrons are frozen as a round shell, which leaves out their own gradient."]}, "run_times": {"this_property": ["Our DFT code, r²SCAN+rVV10 single point with electric field gradients (12 atoms, 135 k-points): 15 s on 16 vCPUs (Intel Xeon)."]}}